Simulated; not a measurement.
{"formula": "La6SnSe5", "space_group": "C2/m", "property": "electric field gradients and quadrupole couplings", "method": {"name": "r²SCAN+rVV10", "program": "dft", "known_error": "In our tests on 74 crystals, 83 quadrupole couplings of various elements lay typically 10% from the measured ones, and within 25% four times in five, though small ones can be far off."}, "notes": ["The gradients are for atoms at rest. Vzz is the tensor's principal value of largest size. A coupling is the size of eQVzz/h, for the isotope's tabulated quadrupole moment Q (Stone, IAEA, INDC(NDS)-0833, 2021). A site's number counts its element's sites in the structure's order.", "Spin–orbit coupling is left out, which can move the gradients at and beside Sn. In our tests it moved some heavy elements' by next to nothing, and Bi's in Bi₂Se₃ by over half."], "caution": "Some of these results are doubtful; see the notes after them.", "values": {"sites": {"La1": {"Vzz_1e21_V_per_m2": -5.65, "asymmetry": 0.01, "Vzz_axis": "along its bonds to Se and Sn", "isotope": "139La", "quadrupole_coupling_size_MHz": 28.1, "highest_NQR_line_MHz": 6.03}, "La2": {"Vzz_1e21_V_per_m2": -5.6, "asymmetry": 0.05, "Vzz_axis": "along its bonds to Se and Sn", "isotope": "139La", "quadrupole_coupling_size_MHz": 27.9, "highest_NQR_line_MHz": 5.98}, "Sn": {"Vzz_1e21_V_per_m2": null}, "Se1": {"Vzz_1e21_V_per_m2": -1.7, "asymmetry": 0.81}, "Se2": {"Vzz_1e21_V_per_m2": 1.46, "asymmetry": 0.06}, "Se3": {"Vzz_1e21_V_per_m2": 1.08, "asymmetry": 0.94}}}, "structure": {"cell": {"a": 7.558, "b": 13.096, "c": 7.561, "beta": 109.51}, "sites": [["La", "4i", 0.2548, 0, 0.7469], ["La", "8j", 0.2456, 0.3307, 0.7448], ["Sn", "2a", 0, 0, 0], ["Se", "2d", 0, 0.5, 0.5], ["Se", "4g", 0, 0.3327, 0], ["Se", "4h", 0, 0.1637, 0.5]], "relaxed_in": "r²SCAN+rVV10", "starting_structure": "a calculated one from the Alexandria database"}, "ground_state": {"method": "r²SCAN+rVV10", "program": "dft", "energy_above_hull_meV_per_atom": 2, "magnetic_order": "none"}, "notes_on_the_results": {"notes": ["In 10²¹ V/m², Vzz comes out as +0.4 (asymmetry 0.12) at Sn. That isn't given as a value, since it changes much with the k-points.", "At Se1, Se2 and Se3, a coarser mesh of k-points may change the gradient by up to a quarter, or by 0.04 × 10²¹ V/m² where it is small.", "Where the asymmetry is near 1, Vzz's sign and axis say little."]}, "run_times": {"this_property": ["r²SCAN+rVV10 single point with electric field gradients, 2 runs (12 atoms): 20 s (294 k-points) and 31 s (576 k-points) on 16 vCPUs (AMD EPYC)."]}}